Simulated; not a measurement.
{"reaction": "AlCl2(SMe) → AlCl2 + SMe", "what": "Loss of SMe from dichloro(methanethiolato)aluminium as a radical, in the gas", "ligands": {"SMe": "methanethiolato"}, "about": "Each species is calculated as one uncharged molecule in vacuum, in its lowest form found, whatever its form in a real solid, liquid or vapour. Molecules are chosen to fill series, and some have never been made.", "series": ["Loss of SMe from MCl2(SMe) as a radical, in the gas", "Loss of X from AlCl2X as a radical, in the gas", "Loss of SMe from Al(SMe)Z2 as a radical, in the gas"], "method": {"program": "The DFT code, in Gaussian basis sets, with all electrons and scalar relativity (X2C).", "structures": "Shapes, conformers and spins were searched with the learned potential OrbMol-v2. The lowest few of each spin were then relaxed in PBE0-D3(BJ), which also gave the harmonic vibrations. That used x2c-TZVPPall on C and H, and the energies' basis on other atoms.", "energies": "Single points on those structures, each with a search for lower electronic states, in x2c-TZVPPall (quadruple zeta from K on) with added diffuse functions, and with no counterpoise correction. Open shells are unrestricted, and so is a singlet where that lowers it. Each species has the spin that is lowest in ωB97M-V, which is the main method. ωB97M(2) is a double hybrid.", "CCSD(T)": "On restricted Hartree–Fock orbitals, in x2c-TZVPPall, plus MP2's change on going to x2c-QZVPPall with added diffuse functions. Hf to Hg instead have cc-pwCVTZ-PP and cc-pwCVQZ-PP, with core potentials. The valence is correlated, with any shells just under it, and the rest is frozen. It isn't extrapolated to a complete basis.", "thermal_terms": "An ideal gas at 1 bar, of rigid rotors with PBE0-D3(BJ)'s unscaled harmonic vibrations. The entropy of modes under about 100 cm⁻¹ is damped by Grimme's formula. Only one conformer counts, so entropies and free energies of floppy molecules are rough. All the methods share these terms, and the spin–orbit shift.", "charges_and_bond_orders": "Intrinsic charges and spin populations come from the DFT code's own form of intrinsic atomic orbitals, and bond orders are Wiberg–Mayer indices in similar orbitals.", "spin_orbit_coupling": "Only degenerate radicals' first-order lowering is counted, from their PBE0 orbitals, or for a free atom from the DFT code's built-in PBE atom."}, "check_against_measurements": "This reaction counts as unchecked, as the check had too few cases like it. On 36 measured main-group bond enthalpies (nearly all to H, halogens or alkyls, and none of them to Ga or In), ωB97M-V is off by a mean of 10 kJ/mol (3.1%), and passes the marks that were set beforehand.", "check_of_the_search": "Of 139 random reactions that were searched again, with 2.5 times the effort and other random starts, 0 of 263 species and 2 of 32 saddles came out over 4 kJ/mol lower. The largest fall in a barrier was 41 kJ/mol (13%). The reaction enthalpies moved by a mean of 0.1 kJ/mol (0.04%). That leaves out 1 whose repeat hadn't ended.", "products_less_reactants": {"enthalpy_at_298_K_kJ_per_mol": {"ωB97M-V": 371.1, "PBE0-D3(BJ)": 353.7, "r²SCAN-D4": 350.5, "ωB97M(2)": 366.9, "CCSD(T)": 366.7}, "agreement": "The 5 values agree on its sign. They span 21 kJ/mol, or 6% of ωB97M-V's.", "its_parts_kJ_per_mol": {"ωB97M-V electronic energy": 383.8, "spin–orbit shift": -2.2, "PBE0-D3(BJ) zero-point energy": -11.7, "heating to 298 K": 1.2}, "PBE0-D3(BJ)_entropy_at_298_K_J_per_mol_K": 158, "ωB97M-V_Gibbs_energy_at_1_bar_kJ_per_mol": {"298 K": 324, "500 K": 290, "700 K": 256}, "D3(BJ)_dispersion's_part_of_PBE0's_value_kJ_per_mol": 9.3}, "the_broken_bond_in_PBE0-D3(BJ)": {"ligand": "SMe", "distances_Å": {"Al–S": 2.15}, "bond_order": 1.07, "relaxed_force_constant_N_per_m": 245, "ligand's_intrinsic_charge_e": -0.21, "ligand's_Bader_charge_e": -0.72, "electronic_energy_to_part_the_unrelaxed_fragments_kJ_per_mol": 367, "their_relaxation_afterwards_kJ_per_mol": {"the rest": -1, "the ligand": -2}}, "ceilings_on_the_rate": {"method": "A rough ceiling, as no path was searched: the equilibrium constant, times the rate at which the two products would rejoin if every collision of hard spheres 5 Å across did so, and at most kT/h. A barrier to rejoining, a change of spin or the need to line up makes the real rate lower, perhaps by powers of ten. It's the forward rate alone, in the high-pressure limit, so a small molecule at a reactor's pressure can be far slower, and a surface far faster. The rates aren't checked against measurements, and an error of 10 kJ/mol changes one 8-fold at 300 °C. The methods share their entropies, whose error can be tenfold too, and isn't in the spread.", "200 °C": {"log10_of_the_rate_per_s": {"ωB97M-V": -22.7, "PBE0-D3(BJ)": -20.8, "r²SCAN-D4": -20.4, "ωB97M(2)": -22.2, "CCSD(T)": -22.2}, "spread_across_methods_in_powers_of_ten": 2.3, "in_ωB97M-V": {"set_by": "the products' parting", "ΔH_kJ_per_mol": 370, "log10_of_the_prefactor_of_exp(−ΔH/RT)_per_s": 18.2}}, "300 °C": {"log10_of_the_rate_per_s": {"ωB97M-V": -15.5, "PBE0-D3(BJ)": -13.9, "r²SCAN-D4": -13.6, "ωB97M(2)": -15.1, "CCSD(T)": -15.1}, "spread_across_methods_in_powers_of_ten": 1.9, "in_ωB97M-V": {"set_by": "the products' parting", "ΔH_kJ_per_mol": 369, "log10_of_the_prefactor_of_exp(−ΔH/RT)_per_s": 18.1}}, "400 °C": {"log10_of_the_rate_per_s": {"ωB97M-V": -10.5, "PBE0-D3(BJ)": -9.1, "r²SCAN-D4": -8.9, "ωB97M(2)": -10.1, "CCSD(T)": -10.1}, "spread_across_methods_in_powers_of_ten": 1.6, "in_ωB97M-V": {"set_by": "the products' parting", "ΔH_kJ_per_mol": 368, "log10_of_the_prefactor_of_exp(−ΔH/RT)_per_s": 18.1}}}, "species": [{"species": "AlCl2(SMe)", "name": "dichloro(methanethiolato)aluminium", "formula": "CH3AlCl2S", "spin": "singlet", "starts_relaxed": {"by the learned potential": 24, "by DFT, until clearly higher": 3}, "in_PBE0-D3(BJ)": {"bonds_to_the_centre": [{"ligand": "Cl", "count": 2, "distances_Å": {"Al–Cl": 2.077}, "bond_order": 0.95, "relaxed_force_constant_N_per_m": 273, "ligand's_intrinsic_charge_e": -0.35}, {"ligand": "SMe", "count": 1, "distances_Å": {"Al–S": 2.15}, "bond_order": 1.07, "relaxed_force_constant_N_per_m": 245, "ligand's_intrinsic_charge_e": -0.21}], "angles_degrees": {"Cl–Al–Cl": [120], "Cl–Al–S": [119, 121]}, "centre's_charge_e": {"intrinsic": 0.93, "Bader": 2.34}, "dipole_moment_D": 2.06, "highest_filled_level_eV": -7.6, "orbital_gap_eV": 6.43, "zero_point_energy_kJ_per_mol": 112.1, "entropy_at_298_K_J_per_mol_K": 376, "strongest_harmonic_infrared_bands_[cm⁻¹,km/mol]": [[196, 24], [599, 152], [610, 165], [1471, 21], [3079, 13]], "atoms_Å": "Al 0.000 0.000 0.000; Cl -1.755 0.285 -1.073; Cl 1.184 1.641 0.502; C 2.137 -1.680 1.471; S 0.572 -1.989 0.583; H 2.877 -1.225 0.818; H 1.976 -1.051 2.343; H 2.495 -2.656 1.794"}}, {"species": "AlCl2", "name": "aluminium dichloride", "formula": "AlCl2", "spin": "doublet", "⟨S²⟩_in_ωB97M-V": 0.751, "starts_relaxed": {"by the learned potential": 8, "by DFT, until clearly higher": 3}, "in_PBE0-D3(BJ)": {"bonds_to_the_centre": [{"ligand": "Cl", "count": 2, "distances_Å": {"Al–Cl": 2.101}, "bond_order": 1.0, "relaxed_force_constant_N_per_m": 241, "ligand's_intrinsic_charge_e": -0.36}], "angles_degrees": {"Cl–Al–Cl": [119]}, "centre's_charge_e": {"intrinsic": 0.72, "Bader": 1.63}, "centre's_intrinsic_spin_population": 0.83, "dipole_moment_D": 1.49, "highest_filled_level_eV": -6.72, "orbital_gap_eV": 3.38, "zero_point_energy_kJ_per_mol": 7.0, "entropy_at_298_K_J_per_mol_K": 290, "strongest_harmonic_infrared_bands_[cm⁻¹,km/mol]": [[144, 7], [456, 46], [571, 169]], "atoms_Å": "Al 0.000 0.000 0.000; Cl 0.997 0.455 -1.792; Cl 0.917 -1.303 1.369"}}, {"species": "SMe", "name": "methanethiyl radical", "formula": "CH3S", "smiles": "C[S]", "spin": "doublet", "⟨S²⟩_in_ωB97M-V": 0.753}], "run_times": ["search over shapes, conformers and spins, with the learned potential OrbMol-v2, 3 runs (3 to 8 atoms): 9 to 32 s each on 4 vCPUs (AMD EPYC, Intel Xeon).", "PBE0-D3(BJ) relaxations and vibrations, in the DFT code, 3 runs (3 to 8 atoms): 31 to 222 s each on 4 vCPUs (AMD EPYC).", "single points in four functionals, with PBE0's charges and bond orders, in the DFT code, 3 runs (3 to 8 atoms): 10 to 78 s each on 4 vCPUs (AMD EPYC).", "CCSD(T) in a triple-zeta basis, and MP2 in a quadruple-zeta one, in the DFT code (8 atoms): 39 s on 8 vCPUs (AMD EPYC).", "CCSD(T) in a triple-zeta basis, and MP2 in a quadruple-zeta one, in the DFT code, 2 runs (3 to 5 atoms): 8 to 15 s each on 4 vCPUs (AMD EPYC).", "PBE0-D3(BJ) single points of the two unrelaxed fragments, in the DFT code (3 atoms): 11 s on 4 vCPUs (AMD EPYC)."]}